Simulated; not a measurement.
{"formula": "Ca3Au8Sb", "space_group": "R3m", "property": "relaxed structure and formation energy", "method": {"name": "r²SCAN", "program": "our DFT code", "known_error": "On alloys and other crystals with few anions or none in our tests, it missed measured formation enthalpies by 0.05 eV per atom and volumes by 1.5% on average. Its competing phases and elements may have used any of our builds. Put on one zero, their energies agreed within 0.13 meV per atom in nine of ten, but about one magnetic run in fifty ended in another state."}, "notes": ["The values with spin–orbit coupling rest on a further run, with no atom moved. All the others leave it out. In our tests on six compounds, our DFT code and VASP differed by 0.01 eV per atom on average in the coupling's effect on the formation energy.", "The hull is built from a list of measured and predicted phases of these elements, in the same method. Most of those were relaxed by a learned potential and then loosely by DFT, which in a few left the potential's cell as it was.", "In our tests the cohesive energies of 22 transition metals missed by 0.4 eV per atom on average, and a compound carries its elements' errors in proportion.", "The states at the Fermi level are averaged over about 0.1 eV.", "A label such as Ca1 counts that element's sites, in the structure's order.", "The formation energy is relative to fcc Ca, fcc Au and rhombohedral Sb.", "Our list of phases has no other structure of this formula, so none was compared."], "structure": {"cell": {"a": 5.6, "c": 27.998}, "sites": [["Ca", "3a", 0, 0, 0], ["Ca", "3a", 0, 0, 0.1297], ["Ca", "3a", 0, 0, 0.5161], ["Au", "3a", 0, 0, 0.32], ["Au", "3a", 0, 0, 0.8192], ["Au", "9b", 0.1648, 0.8352, 0.4057], ["Au", "9b", 0.1687, 0.8313, 0.9], ["Sb", "3a", 0, 0, 0.6364]], "relaxed_in": "r²SCAN", "before_relaxation": {"source": "a calculated one from the Alexandria database", "space_group": "R3m", "cell": {"a": 5.633, "c": 28.497}, "sites": [["Ca", "3a", 0, 0, 0], ["Ca", "3a", 0, 0, 0.1299], ["Ca", "3a", 0, 0, 0.5178], ["Au", "3a", 0, 0, 0.3204], ["Au", "3a", 0, 0, 0.8198], ["Au", "9b", 0.1652, 0.8348, 0.4056], ["Au", "9b", 0.1684, 0.8316, 0.9009], ["Sb", "3a", 0, 0, 0.6364]]}}, "values": {"formation_energy_eV_per_atom": -0.555, "energy_above_hull_meV_per_atom": 104, "cohesive_energy_eV_per_atom": 3.57, "band_gap_eV": 0.0, "states_at_fermi_level_per_eV_per_atom": 0.33, "unenhanced_sommerfeld_coefficient_mJ_per_K2_per_mol_of_atoms": 0.77, "density_g_per_cm3": 11.91, "volume_Å3_per_atom": 21.12, "magnetic_order": "none", "formation_energy_with_spin_orbit_eV_per_atom": -0.566, "band_gap_with_spin_orbit_eV": 0.0, "states_at_fermi_level_with_spin_orbit_per_eV_per_atom": 0.37, "dimensions_of_bonding": 3, "is_polar": true, "nearest_neighbours_Å": {"Au–Au": 2.77, "Ca–Au": 3.14, "Au–Sb": 3.27}, "neighbours": {"Ca1": "12 Au (3 at 3.24, 3 at 3.25 and 6 at 3.46 Å), 3 Sb at 3.34 Å and 1 Ca at 3.63 Å", "Ca2": "12 Au (6 at 3.23, 3 at 3.30 and 3 at 3.31 Å) and 4 Ca (3 at 3.56 and 1 at 3.63 Å)", "Ca3": "12 Au (6 at 3.14, 3 at 3.34 and 3 at 3.48 Å), 1 Sb at 3.37 Å and 3 Ca at 3.56 Å", "Au1": "6 Au (3 at 2.88 and 3 at 2.91 Å), 3 Ca at 3.25 Å and 3 Sb at 3.27 Å [icosahedron]", "Au2": "6 Au (3 at 2.78 and 3 at 2.79 Å) and 6 Ca (3 at 3.30 and 3 at 3.34 Å) [icosahedron]", "Au3": "6 Au at 2.77 to 2.88 Å, 5 Ca (2 at 3.23, 2 at 3.46 and 1 at 3.48 Å) and 1 Sb at 3.31 Å [icosahedron]", "Au4": "6 Au at 2.77 to 2.91 Å, 4 Ca (2 at 3.14, 1 at 3.24 and 1 at 3.31 Å) and 2 Sb at 3.41 Å [icosahedron]", "Sb": "12 Au (3 at 3.27, 3 at 3.31 and 6 at 3.41 Å) and 4 Ca (3 at 3.34 and 1 at 3.37 Å)"}, "lowest_mixture_of_other_formulas": [{"formula": "Ca2Au7", "space_group": "Cmcm", "share_of_atoms": 0.75, "formation_energy_eV_per_atom": -0.571, "structure_is_by_analogy": true}, {"formula": "CaAuSb", "space_group": "P6_3mc", "share_of_atoms": 0.25, "formation_energy_eV_per_atom": -0.924, "structure_is_from": "OQMD"}], "energy_above_that_mixture_meV_per_atom": 104}, "notes_on_the_results": {"notes": ["DFT reaches this structure both by itself and after a learned potential has taken the relaxation's first steps. No distortion of lower symmetry was looked for, except any that an order of spins or orbitals brings, so the crystal may be unstable against one.", "No lower state came from starting with parallel spins."]}, "run_times": {"relaxation_and_ground_state": ["The learned potential PET-MAD, first guess at the structure, which DFT may not use (12 atoms): 13 s on 4 vCPUs (AMD EPYC).", "Our DFT code, r²SCAN single point, 6 runs (12 atoms): from 27 s (32 k-points, spin-polarised) to 69 s (392 k-points) on 4 vCPUs (Intel Xeon), summing to 4.6 min.", "Our DFT code, r²SCAN relaxation, 2 runs (12 atoms): 19 s (392 k-points, 4 steps) and 27 s (196 k-points, 6 steps) on 16 vCPUs (Intel Xeon).", "Our DFT code, r²SCAN relaxation (12 atoms, 64 k-points, 4 steps): 28 s on 4 vCPUs (Intel Xeon).", "Our DFT code, r²SCAN single point with band energies (12 atoms, 196 k-points, bands at 98 k-points): 50 s on 16 vCPUs (Intel Xeon).", "Our DFT code, r²SCAN single point with density of states (12 atoms, 108 k-points, 864-point k-mesh for the density of states): 17 s on 16 vCPUs (Intel Xeon).", "Our DFT code, r²SCAN+SOC single point with density of states (12 atoms, 108 k-points, 864-point k-mesh for the density of states): 62 s on 16 vCPUs (Intel Xeon).", "Together these used 68 vCPU-minutes."]}}